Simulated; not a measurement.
{"formula": "Mn(BF4)2", "space_group": "Pnma", "property": "magnetic ordering temperature, exchange couplings and magnons", "method": {"name": "r²SCAN+U (U = 1.7 eV on Mn) fit to collinear orders' energies, with a classical Monte Carlo", "program": "The DFT code and UppASD 6.0.2", "known_error": "On oxides and fluorides with a U it was mostly too low, and came within a quarter of the measured ordering temperature for 7 of 9 in our first test but only 1 of 11 in a second, where it gave 0.1 to 2 times the measured one, and it was far too high for a ferromagnetic iodide."}, "notes": ["These values belong to the calculated collinear order, which may well not be the real one, and another order would have others.", "The couplings are from the energies of collinear orders, with the relaxed crystal held. 15 runs were made, in cells of up to 88 atoms. The k-meshes have 12 to 27 points.", "The model leaves out anisotropy, which can hold a collinear order against a small gain.", "The Curie–Weiss temperature is much rougher than an ordering temperature, and can have the wrong sign where couplings compete.", "A coupling's neighbours are the number of such pairs that an atom of its first site has, on average.", "With the same couplings, quantum spins S would have mean-field and Curie–Weiss temperatures (S + 1)/S times as large as these classical ones.", "With a U the couplings and magnons may still be too strong. Classical spins order too low, which can hide that in the temperature.", "The remaining notes are on the crystal's structure and ground state.", "In our tests on five chlorides and bromides, the gap in r²SCAN with a U was up to 1.5 eV too narrow. We have tested no fluoride, whose gap may be several eV too narrow.", "r²SCAN+U can choose the wrong magnetic order, or give one to a crystal that really has none."], "caution": "Some of these results are doubtful; see the notes after them.", "structure": {"cell": {"a": 8.531, "b": 5.458, "c": 10.835}, "sites": [["Mn", "4c", 0.2464, 0.25, 0.1078], ["B", "4c", 0.1495, 0.25, 0.4097], ["B", "4c", 0.5002, 0.25, 0.6563], ["F", "4c", 0.0648, 0.25, 0.9634], ["F", "4c", 0.1118, 0.25, 0.7542], ["F", "4c", 0.2616, 0.25, 0.3154], ["F", "4c", 0.4977, 0.25, 0.1407], ["F", "8d", 0.0971, 0.5409, 0.1672], ["F", "8d", 0.1682, 0.0398, 0.4824]], "relaxed_in": "r²SCAN+U (U = 1.7 eV on Mn)", "starting_structure": "a measured one from the Crystallography Open Database"}, "values": {"neel_temperature_K": null, "mean_field_temperature_K": null, "curie_weiss_temperature_K": -1.4, "model_keeps_the_order": false, "magnon_bandwidth_meV": null, "mean_spins_with_what_they_induce_μB": {"Mn": 5.0}, "chief_couplings": [{"pair": "Mn–Mn", "distance_Å": 5.26, "neighbours": 2, "spins": "parallel", "J_meV": 0.01}, {"pair": "Mn–Mn", "distance_Å": 5.46, "neighbours": 2, "spins": "parallel", "J_meV": -0.08}, {"pair": "Mn–Mn", "distance_Å": 5.53, "neighbours": 2, "spins": "opposed", "J_meV": -0.03}, {"pair": "Mn–Mn", "distance_Å": 5.62, "neighbours": 2, "spins": "opposed", "J_meV": -0.05}, {"pair": "Mn–Mn", "distance_Å": 6.07, "neighbours": 4, "spins": "opposed", "J_meV": -0.02}, {"pair": "Mn–Mn", "distance_Å": 7.58, "neighbours": 4, "spins": "parallel", "J_meV": 0.0}]}, "ground_state": {"method": "r²SCAN+U", "program": "dft", "energy_above_hull_meV_per_atom": 0, "magnetic_order": "antiferromagnetic", "kind_of_order_is_decided_in_this_method": false}, "notes_on_the_results": {"notes": ["They are fitted to E = −Σ J e·e over pairs of unit vectors, so a positive J favours parallel spins. There are 7 couplings, out to 8.5 Å, which take in those of longer bonds. Of the couplings, 1 is too small to tell from none, and taken as none. The fit misses the energies by 0.00 meV per spin, where those energies span 0.27 meV per spin.", "All of one atom's couplings add up to: Mn +0.10 meV. In such a sum each counts as positive where it favours this order. In the model, parallel spins lie 0.24 meV per spin above this order, with the structure held.", "Cooled in UppASD, the model ends in a spiral or canted state, 0.06 meV per spin below this order. That gain is 53.4% of the cooled state's energy. In that state the Mn–Mn pairs at 5.46 Å that are parallel in this order have a mean cosine of −0.71, and the Mn–Mn pairs at 5.62 Å that are opposed in this order have a mean cosine of −0.38.", "In a classical Monte Carlo (UppASD) the cooled state orders at 0.45 K, against 0.85 K in mean field. Since that state isn't the collinear order that was calculated, neither of its temperatures is given as a value.", "The remaining notes are on the crystal's structure and ground state.", "The magnetic order is undecided, since the lowest states are too close to rank with confidence.", "The gap depends on the order: in r²SCAN+U and on the same k-points, another state, with a net moment of 2.5 μB per formula unit, has a gap that is 0.05 eV narrower."]}, "run_times": {"this_property": ["r²SCAN+U single point, 15 runs (spin-polarised): from 13 s (44 atoms, 24 k-points) to 37 s (88 atoms, 16 k-points) on 16 vCPUs (AMD EPYC), summing to 5.5 min.", "UppASD, classical Heisenberg Monte Carlo temperature scan with the model's ground state (4 spins and 32 couplings per cell, supercells of some thousands of spins): 29 s on 16 vCPUs (AMD EPYC).", "Together these used 96 vCPU-minutes."]}}